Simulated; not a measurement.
{"formula": "Hf6CuBi2", "space_group": "P-62m", "property": "electric field gradients and quadrupole couplings", "method": {"name": "r²SCAN", "program": "dft", "known_error": "In our tests on 74 crystals, 83 quadrupole couplings of various elements lay typically 10% from the measured ones, and within 25% four times in five, though small ones can be far off."}, "notes": ["The gradients are for atoms at rest. Vzz is the tensor's principal value of largest size. A coupling is the size of eQVzz/h, for the isotope's tabulated quadrupole moment Q (Stone, IAEA, INDC(NDS)-0833, 2021, and for Bi arXiv:2503.19488). A site's number counts its element's sites in the structure's order. The gradients are calculated with harder PAW data than usual, which can change the gradients at elements other than Bi by about a tenth.", "Spin–orbit coupling is left out, which can move the gradients at and beside Hf and Bi. In our tests it moved some heavy elements' by next to nothing, and Bi's in Bi₂Se₃ by over half."], "caution": "Some of these results are doubtful; see the notes after them.", "values": {"sites": {"Hf1": {"Vzz_1e21_V_per_m2": -16.8, "asymmetry": 0.88, "isotope": "177Hf", "quadrupole_coupling_size_MHz": 1368, "highest_NQR_line_MHz": 268}, "Hf2": {"Vzz_1e21_V_per_m2": -6.52, "asymmetry": 0.81, "isotope": "177Hf", "quadrupole_coupling_size_MHz": 532, "highest_NQR_line_MHz": 106}, "Cu": {"Vzz_1e21_V_per_m2": -2.4, "asymmetry": 0.0, "isotope": "63Cu", "quadrupole_coupling_size_MHz": 12.8, "highest_NQR_line_MHz": 6.38}, "Bi": {"Vzz_1e21_V_per_m2": 2.71, "asymmetry": 0.0, "Vzz_axis": "along c", "isotope": "209Bi", "quadrupole_coupling_size_MHz": 27.6, "highest_NQR_line_MHz": 4.6}}}, "structure": {"cell": {"a": 7.711, "c": 3.773}, "sites": [["Hf", "3f", 0.3913, 0, 0], ["Hf", "3g", 0.765, 0, 0.5], ["Cu", "1a", 0, 0, 0], ["Bi", "2d", "1/3", "2/3", 0.5]], "relaxed_in": "r²SCAN", "starting_structure": "a calculated one from the Open Quantum Materials Database"}, "ground_state": {"method": "r²SCAN", "program": "dft", "energy_above_hull_meV_per_atom": 0, "magnetic_order": "none"}, "notes_on_the_results": {"notes": ["By Löwdin's projections, Bi's p orbital along the axis of Vzz holds 1.20 electrons, and the two across it 1.24 each on average. These counts move charge from anions to cations, so they compare only between sites with like neighbours, and to about 0.03 electron. In our tests an imbalance of under 0.2 electron followed the gradient poorly.", "At Hf1, Hf2 and Cu, a coarser mesh of k-points may change the gradient by up to a quarter, or by 0.04 × 10²¹ V/m² where it is small.", "Where the asymmetry is near 1, Vzz's sign and axis say little."]}, "run_times": {"this_property": ["r²SCAN single point with electric field gradients (9 atoms, 2,662 k-points, 800 eV cutoff): 2.6 min on 16 vCPUs (Intel Xeon).", "r²SCAN single point with electric field gradients (9 atoms, 1,377 k-points, 800 eV cutoff): 3.9 min on 4 vCPUs (AMD EPYC).", "r²SCAN single point (9 atoms, 637 k-points): 70 s on 4 vCPUs (AMD EPYC).", "Together these used 62 vCPU-minutes."]}}